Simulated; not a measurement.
{"formula": "AgIn3Sb2Te2", "space_group": "P-4m2", "property": "effective masses", "method": {"name": "r²SCAN+rVV10 without spin–orbit coupling or phonons, as the bare bands' conductivity masses, averaged over each edge's carriers at 300 K", "program": "The DFT code and BoltzTraP2 26.3.1", "known_error": "Our tests don't cover masses that fail their checks, or that are from a gap under 0.1 eV."}, "notes": ["Carrier masses, by BoltzTraP2 on the DFT code's bands in r²SCAN+rVV10 without spin–orbit coupling, whose gap is 0.10 eV. They are averaged over the carriers in all of a band edge's valleys at 300 K, with one relaxation time. The figures in these notes are only a guide, and aren't given as values.", "The remaining notes are on the crystal's structure and ground state.", "r²SCAN+rVV10 puts Cu's and Ag's filled d levels too high, so such a compound's gap is typically 0.6 to 1.1 eV too narrow, and can close."], "caution": "Some of these results are doubtful; see the notes after them.", "values": {"electron_mass_mₑ": null, "hole_mass_mₑ": null}, "structure": {"cell": {"a": 4.579, "c": 13.01}, "sites": [["Ag", "1a", 0, 0, 0], ["In", "1d", 0, 0, 0.5], ["In", "2f", 0.5, 0.5, 0.2485], ["Sb", "2g", 0, 0.5, 0.374], ["Te", "2g", 0, 0.5, 0.8799]], "relaxed_in": "r²SCAN+rVV10", "starting_structure": "a calculated one, made by putting other elements into a structure from the Materials Project or the Crystallography Open Database and relaxing it with the learned potential PET-OMat"}, "ground_state": {"method": "r²SCAN+rVV10", "program": "dft", "energy_above_hull_meV_per_atom": 12, "magnetic_order": "none"}, "notes_on_the_results": {"notes": ["Electrons, whose edge lies at Γ: 0.025 mₑ in the ab plane and 0.034 along c, with a harmonic mean of 0.028. Their density-of-states mass, with all bands and valleys, is 0.022 mₑ. At the edge's own wavevector, the next band lies 1.41 eV higher. Among the states within 0.1 eV of the edge, that vertical distance falls to about 1.30 eV.", "Holes, whose edge lies at Γ: 0.36 mₑ in the ab plane and 0.47 along c, with a harmonic mean of 0.39. Their density-of-states mass, with all bands and valleys, is 0.91 mₑ. Two bands meet at the edge.", "With a gap under 0.1 eV the masses are unsure, since a slight error in the levels could close it, or change a light mass greatly."]}, "run_times": {"this_property": ["r²SCAN+rVV10 single point with band energies, 2 runs (8 atoms, 243 k-points): 16 s (bands at 1 k-point) and 29 s (bands at 30 k-points) on 4 vCPUs (AMD EPYC).", "r²SCAN+rVV10 single point with band energies, 5 runs (8 atoms, 243 k-points): from 10 s (bands at 93 k-points) to 28 s (bands at 242 k-points) on 16 vCPUs (AMD EPYC), summing to 1.9 min.", "BoltzTraP2, band interpolation and Boltzmann transport (8 atoms, 4 bands, 591 irreducible k-points): 10 s on 4 vCPUs (Intel Xeon).", "Together these used 34 vCPU-minutes."]}}